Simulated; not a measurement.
{"formula": "Ba3PoO6", "space_group": "P2_1/c", "property": "relaxed structure and formation energy", "method": {"name": "r²SCAN", "program": "our DFT code", "known_error": "On oxides and halides in our tests, it missed measured formation enthalpies by 0.07 eV per atom and volumes by 1% on average."}, "notes": ["A learned potential took the relaxation's first steps, and DFT finished it. No distortion of lower symmetry was looked for, except any that an order of spins or orbitals brings, so the crystal may be unstable against one.", "The values with spin–orbit coupling rest on a further run, with no atom moved. All the others leave it out. In our tests on six compounds, our DFT code and VASP differed by 0.01 eV per atom on average in the coupling's effect on the formation energy.", "The hull is built from a list of measured and predicted phases of these elements, in the same method. Most of those were relaxed by a learned potential and then loosely by DFT, which in a few left the potential's cell as it was.", "Without spin–orbit coupling, which lowers free atoms of Tl, Pb, Bi and Po, the cohesive energy is too high.", "The density takes Po's mass number as 209.", "A label such as Ba1 counts that element's sites, in the structure's order.", "The formation energy is relative to bcc Ba, simple cubic Po and O₂ molecules.", "Nearly all the compounds of Po from which the hull is built are copies of like elements' compounds, so a missing competing phase is likelier than usual.", "Polonium has no stable isotope, so this crystal is radioactive."], "caution": "Some of these results are doubtful; see the notes after them.", "values": {"formation_energy_eV_per_atom": -2.269, "energy_above_hull_meV_per_atom": 0, "cohesive_energy_eV_per_atom": 4.8, "band_gap_eV": 2.27, "gap_is_direct": false, "least_direct_gap_eV": 2.39, "density_g_per_cm3": 6.59, "volume_Å3_per_atom": 18.08, "magnetic_order": "none", "formation_energy_with_spin_orbit_eV_per_atom": -2.197, "band_gap_with_spin_orbit_eV": 2.29, "least_direct_gap_with_spin_orbit_eV": 2.43, "dimensions_of_bonding": 3, "is_polar": false, "nearest_neighbours_Å": {"Po–O": 2.05, "Ba–O": 2.56}, "neighbours": {"Ba1": "6 O (2 at 2.56, 2 at 2.60 and 2 at 2.62 Å) [BaO₆ octahedron, angles 85 to 95°]", "Ba2": "8 O at 2.69 to 3.28 Å [2 more O at 3.70 to 3.77 Å]", "Po": "6 O (2 at 2.05 and 4 at 2.06 Å) [PoO₆ octahedron]", "O1": "1 Po at 2.06 Å and 3 Ba (1 at 2.60, 1 at 2.69 and 1 at 2.81 Å)", "O2": "1 Po at 2.05 Å and 4 Ba at 2.56 to 3.21 Å", "O3": "1 Po at 2.06 Å and 4 Ba at 2.62 to 3.28 Å"}, "shortest_distances_of_other_pairs_Å": {"Ba–Ba": 3.71, "Ba–Po": 3.72}, "lowest_mixture_of_other_formulas": [{"formula": "Ba2PoO5", "space_group": "C2/c", "share_of_atoms": 0.8, "formation_energy_eV_per_atom": -2.023, "structure_is_by_analogy": true}, {"formula": "BaO", "space_group": "Fm-3m", "share_of_atoms": 0.2, "formation_energy_eV_per_atom": -2.759, "structure_is_from": "the Materials Project"}], "energy_above_that_mixture_meV_per_atom": -99}, "structure": {"cell": {"a": 6.291, "b": 6.415, "c": 10.896, "beta": 124.69}, "sites": [["Ba", "2a", 0, 0, 0], ["Ba", "4e", 0.2604, 0.0377, 0.7491], ["Po", "2d", 0.5, 0, 0.5], ["O", "4e", 0.1888, 0.0396, 0.2824], ["O", "4e", 0.2831, 0.684, 0.0432], ["O", "4e", 0.3825, 0.2413, 0.0591]], "relaxed_in": "r²SCAN", "before_relaxation": {"source": "a guess, made by putting other elements into another crystal's structure, with its cell estimated from like compounds, by learned potentials and a fit to DFT's volumes", "space_group": "P2_1/c", "cell": {"a": 6.251, "b": 6.427, "c": 10.877, "beta": 124.8}, "sites": [["Ba", "2a", 0, 0, 0], ["Ba", "4e", 0.2586, 0.0405, 0.748], ["Po", "2d", 0.5, 0, 0.5], ["O", "4e", 0.1875, 0.0431, 0.281], ["O", "4e", 0.2759, 0.6799, 0.0417], ["O", "4e", 0.3856, 0.2391, 0.0595]]}}, "notes_on_the_results": {"notes": ["Through its 6 O, Ba1 shares faces with 2 Ba, edges with 4 Ba, and corners with 2 Ba (Ba–O–Ba 102°) and 6 Po. Through its 8 O, Ba2 shares faces with 1 Ba and 1 Po, edges with 6 Ba and 2 Po, and corners with 7 Ba and 1 Po. Through its 6 O, Po shares faces with 2 Ba, edges with 4 Ba, and corners with 8 Ba.", "An estimate puts this formula's other structure higher. It rests on a stored DFT result in our DFT code's r²SCAN+rVV10, shifted by a fit to the scale of our DFT code's r²SCAN. Only the shift depends on a structure that a learned potential relaxed.", "The relaxed crystal is itself among the listed phases, one built by analogy with a form of Ca₃TeO₆.", "No moments survive from a start with parallel spins.", "The band gap is indirect, from the zone-boundary point k = (0, 0.5, 0.5) to Γ. The least direct gap lies at Γ. Here k is in the reciprocal axes of the conventional cell.", "Spin–orbit coupling narrows the gap in r²SCAN little, if at all. In our tests on such compounds of Pb, Bi or Po, that gap was typically 20 to 30% narrower than HSE06's, which may itself be too wide."]}, "run_times": {"relaxation_and_ground_state": ["The learned potential PET-MAD, first guess at the structure, which DFT may not use (20 atoms): 13 s on 4 vCPUs (AMD EPYC).", "Our DFT code, r²SCAN single point, 2 runs (20 atoms, 24 k-points): 26 s and 1.8 min (spin-polarised) on 4 vCPUs (Intel Xeon).", "Our DFT code, r²SCAN single point (20 atoms, 120 k-points): 29 s on 16 vCPUs (Intel Xeon).", "Our DFT code, r²SCAN relaxation (20 atoms, 24 k-points, 8 steps): 63 s on 16 vCPUs (Intel Xeon).", "Our DFT code, r²SCAN single point with band energies, 2 runs (20 atoms, 24 k-points): 18 s (bands at 85 k-points) and 19 s (bands at 35 k-points) on 16 vCPUs.", "Our DFT code, r²SCAN single point with band energies (20 atoms, 24 k-points, bands at 10 k-points): 27 s on 4 vCPUs (Intel Xeon).", "Our DFT code, r²SCAN+SOC single point with band energies (20 atoms, 24 k-points, bands at 12 k-points): 3.0 min on 16 vCPUs (Intel Xeon).", "Together these used 94 vCPU-minutes."]}}